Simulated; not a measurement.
{"formula": "Ba2RhIr3Sn4", "space_group": "P-4m2", "property": "Bader charges", "method": {"name": "r²SCAN, with Bader's analysis of the density", "program": "our DFT code", "known_error": "In our tests on over 100 crystals, our DFT code's and VASP's mean charges of an element differed by 0.01 e in the median, and by about 0.3 e at most, in perchlorates, where our DFT code's match a calculation with all the electrons."}, "notes": ["Sites are numbered by element in the order of the structure's list, and are given only where an element's atoms differ by 0.05 e or more.", "A Bader charge is not an oxidation state: in a salt it's usually smaller, and in an alloy it also counts how the atoms share the space.", "Our own script averages the atoms' charges, and gives any maximum of the density on a bond between two like atoms of a non-metal or metalloid to those atoms.", "Electrons between the atoms, as in an electride, count as an atom's unless the density has a maximum there.", "The values leave out spin–orbit coupling."], "structure": {"cell": {"a": 4.628, "c": 10.881}, "sites": [["Ba", "2g", 0, 0.5, 0.2457], ["Rh", "1a", 0, 0, 0], ["Ir", "1b", 0.5, 0.5, 0], ["Ir", "2g", 0, 0.5, 0.6276], ["Sn", "1c", 0.5, 0.5, 0.5], ["Sn", "1d", 0, 0, 0.5], ["Sn", "2g", 0, 0.5, 0.8772]], "relaxed_in": "r²SCAN", "starting_structure": "a calculated one from the Alexandria database"}, "values": {"mean_charges_e": {"Ba": 1.29, "Rh": -0.65, "Ir": -1.27, "Sn": 0.47}, "charges_of_unlike_sites_e": {"Ir1": -1.06, "Ir2": -1.38, "Sn1": 0.54, "Sn2": 0.53, "Sn3": 0.41}, "mean_basin_volumes_Å3": {"Ba": 24.6, "Rh": 21.9, "Ir": 26.7, "Sn": 20.5}}, "ground_state": {"method": "r²SCAN", "program": "our DFT code", "energy_above_hull_meV_per_atom": 6, "magnetic_order": "none"}, "repeats": [{"of": "Bader's analysis", "report": ["The program critic2 divided VASP's r²SCAN density of our DFT code's structure among the atoms by Bader's method.", "Bader charges, in e, as each element's mean: Ba +1.28, Rh −0.67, Ir −1.27 and Sn +0.48.", "Where an element's atoms differ, their charges by site are: Ir1 −1.07, Ir2 −1.38, Sn1 +0.54, Sn2 +0.54 and Sn3 +0.42."]}], "run_times": {"this_property": ["Our DFT code, r²SCAN single point with Bader charges (10 atoms, 384 k-points): 49 s on 4 vCPUs (AMD EPYC)."]}}